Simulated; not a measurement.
{"formula": "MoPdAu", "space_group": "I4mm", "property": "plasma frequency and Fermi velocity", "method": {"name": "r²SCAN", "program": "The DFT code and BoltzTraP2 26.3.1", "known_error": "In our tests on 28 metals, its plasma frequencies missed the measured ones by 13% in the median and were mostly too high, most of all in the magnets Fe and FeSn, at 1.7 and 2.6 times the measured."}, "notes": ["BoltzTraP2 interpolated the bands from 918 irreducible k-points. The sums over the Fermi surface are at 300 K, without spin–orbit coupling. The plasma frequency is Drude's, unscreened. All electrons are taken to have one mean free path λ, which isn't calculated. Correlations that make electrons heavier are left out."], "structure": {"cell": {"a": 2.789, "c": 12.161}, "sites": [["Mo", "2a", 0, 0, 0], ["Pd", "2a", 0, 0, 0.3464], ["Au", "2a", 0, 0, 0.6703]], "relaxed_in": "r²SCAN", "starting_structure": "a calculated one from the Alexandria database"}, "values": {"plasma_frequency_eV": 6.17, "rms_fermi_velocity_1e5_m_per_s": 5.93, "resistivity_times_mean_free_path_1e-16_ohm_m2": 8.15, "lowest_plasma_frequency_eV": 5.64, "highest_plasma_frequency_eV": 6.42, "resistivity_times_mean_free_path_along_best_axis_1e-16_ohm_m2": 7.45, "resistivity_times_mean_free_path_along_worst_axis_1e-16_ohm_m2": 10.1}, "ground_state": {"method": "r²SCAN", "program": "dft", "energy_above_hull_meV_per_atom": 113, "magnetic_order": "none"}, "notes_on_the_results": {"notes": ["The plasma frequency is 6.42 eV in the ab plane and 5.64 along c, with a root mean square of 6.17. On their own k-mesh, these sums have 0.65 states per eV and atom at the Fermi level.", "The resistivity times λ is 7.45 × 10⁻¹⁶ Ω m² in the ab plane and 10.1 along c, with a harmonic mean of 8.15."]}, "run_times": {"this_property": ["r²SCAN single point with band energies, 5 runs (3 atoms, 1,125 k-points): from 12 s (bands at 387 k-points) to 20 s (bands at 157 k-points) on 4 vCPUs, summing to 73 s.", "BoltzTraP2, band interpolation and Boltzmann transport, 3 runs (3 atoms, 4 bands): from 11 s (157 irreducible k-points) to 15 s (918 irreducible k-points) on 4 vCPUs (AMD EPYC), summing to 37 s.", "Together these used 7.3 vCPU-minutes."]}}